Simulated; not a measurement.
{"formula": "C4H10N8O8", "space_group": "P2_1/c", "property": "Bader charges", "method": {"name": "r²SCAN+rVV10, with Bader's analysis of the density", "program": "our DFT code", "known_error": "In our tests on over 100 crystals, our DFT code's and VASP's mean charges of an element differed by 0.01 e in the median, and by about 0.3 e at most, in perchlorates, where our DFT code's match a calculation with all the electrons."}, "notes": ["Sites are numbered by element in the order of the structure's list, and are given only where an element's atoms differ by 0.05 e or more.", "A Bader charge is not an oxidation state: in a salt it's usually smaller, and in an alloy it also counts how the atoms share the space.", "Our own script averages the atoms' charges, and gives any maximum of the density on a bond between two like atoms of a non-metal or metalloid to those atoms.", "The remaining notes are on the crystal's structure and ground state.", "In a crystal of molecules, the gap in r²SCAN+rVV10 was typically 35 to 45% narrower than by G₀W₀ in our tests."], "values": {"mean_charges_e": {"C": 0.38, "H": 0.28, "O": -0.52, "N": -0.02}, "charges_of_unlike_sites_e": {"H1": 0.12, "H2": 0.54, "H3": 0.09, "H4": 0.53, "H5": 0.12, "N1": 0.69, "N2": -0.74, "N3": -0.7, "N4": 0.68}, "mean_basin_volumes_Å3": {"C": 6.8, "H": 4.0, "O": 15.4, "N": 8.8}}, "structure": {"cell": {"a": 7.597, "b": 6.284, "c": 12.989, "beta": 122.88}, "sites": [["C", "4e", 0.074, 0.0972, 0.0172], ["C", "4e", 0.2765, 0.0342, 0.025], ["H", "4e", 0.0069, 0.7216, 0.5516], ["H", "4e", 0.2336, 0.1034, 0.2161], ["H", "4e", 0.2374, 0.5454, 0.441], ["H", "4e", 0.3378, 0.1691, 0.4675], ["H", "4e", 0.3725, 0.5723, 0.6018], ["O", "4e", 0.0786, 0.1183, 0.7535], ["O", "4e", 0.1195, 0.5767, 0.9452], ["O", "4e", 0.3967, 0.7005, 0.2618], ["O", "4e", 0.4065, 0.511, 0.8582], ["N", "4e", 0.0248, 0.1632, 0.6478], ["N", "4e", 0.1345, 0.1836, 0.1353], ["N", "4e", 0.3984, 0.2186, 0.0349], ["N", "4e", 0.464, 0.695, 0.8558]], "relaxed_in": "r²SCAN+rVV10", "starting_structure": "a measured one from the Crystallography Open Database"}, "ground_state": {"method": "r²SCAN+rVV10", "program": "our DFT code", "energy_above_hull_meV_per_atom": 599, "magnetic_order": "none"}, "notes_on_the_results": {"notes": ["The remaining notes are on the crystal's structure and ground state.", "Its volume ends 6% smaller than in the measured structure from which it began. The calculation leaves out thermal and zero-point expansion."]}, "run_times": {"this_property": ["Our DFT code, r²SCAN+rVV10 single point with Bader charges (60 atoms, 72 k-points): 26 s on 16 vCPUs (Intel Xeon)."]}}